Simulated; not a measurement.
{"formula": "C2H8CdN4O8Re2S2", "space_group": "P2_1/c", "property": "orbital make-up of the electronic states", "method": {"name": "r²SCAN+rVV10, with Löwdin's projections of the states", "program": "our DFT code", "known_error": "In our tests on 61 crystals, our DFT code and VASP agreed within 0.05 eV on a centre and 1 point on a share nine times in ten, but another choice of orbitals often changes a share by 10 to 60% of itself, and typically moves a centre by 0.1 eV, or by 0.3 for an early metal's d and 0.7 for a metal's p."}, "notes": ["Our DFT code projects the states on free atoms' orbitals, made orthogonal by Löwdin's method, and our own script averages over energy, so counts and shares are approximate.", "A shell's centre is the mean energy of the middle 80% of its filled states, over all its element's atoms, and its marks are the means around their 10% and 90% points. Its count includes its share of the bonds, so a formally empty shell has one too.", "In our tests against measurement (in arXiv:1505.05245 and arXiv:2007.11150), r²SCAN put the d states of Zn and Cd 1.6 to 3.2 eV too high.", "Energies are from the valence-band top, and states are counted down to −12 eV, or −17 for Cd 4d. A shell may have gaps between its marks, so its centre is a mean and needn't be a level. Weight in a distant band can pull a mark far out, and the centre too.", "The shares of the highest filled and the lowest empty state are means over any states that are degenerate with them. Those within 0.3 eV can differ, since a flatter band nearby can outweigh that state.", "The rest of the states lies in shells that aren't named, such as most elements' outer s, or in no orbital, as between the atoms. Most metals' empty p shells aren't projected on, so their neighbours' counts and shares take in part of that weight.", "These states are calculated without spin–orbit coupling, which would split Re 5d.", "The remaining notes are on the crystal's structure and ground state.", "The gap in r²SCAN+rVV10 is typically 20 to 30% too narrow, by our tests."], "caution": "Some of these results are doubtful; see the notes after them.", "structure": {"cell": {"a": 5.99, "b": 11.084, "c": 10.086, "beta": 97.58}, "sites": [["Cd", "2a", 0, 0, 0], ["Re", "4e", 0.4722, 0.2755, 0.4284], ["C", "4e", 0.0878, 0.0302, 0.69], ["O", "4e", 0.1995, 0.1798, 0.9488], ["O", "4e", 0.3364, 0.6163, 0.5046], ["O", "4e", 0.4981, 0.7489, 0.7368], ["O", "4e", 0.4684, 0.6417, 0.9875], ["N", "4e", -0.0159, 0.6238, 0.8848], ["N", "4e", 0.3051, 0.4969, 0.2111], ["H", "4e", 0.1203, 0.1796, 0.5728], ["H", "4e", 0.1508, 0.6426, 0.8967], ["H", "4e", 0.3526, 0.5755, 0.2573], ["H", "4e", 0.4165, 0.0454, 0.659], ["S", "4e", 0.1076, 0.0575, 0.2414]], "relaxed_in": "r²SCAN+rVV10", "starting_structure": "a measured one from the Crystallography Open Database"}, "values": {"filled_shells": {"Cd 4d": {"electrons_per_atom": 9.9, "centre_eV": -7.11, "lower_mark_eV": -7.6, "upper_mark_eV": -5.7}, "Re 5d": {"electrons_per_atom": 3.9, "centre_eV": -5.67, "lower_mark_eV": -6.4, "upper_mark_eV": -5.0}, "C 2p": {"electrons_per_atom": 1.9, "centre_eV": -5.98, "lower_mark_eV": -9.3, "upper_mark_eV": -3.8}, "O 2p": {"electrons_per_atom": 4.7, "centre_eV": -3.55, "lower_mark_eV": -6.0, "upper_mark_eV": -2.1}, "N 2p": {"electrons_per_atom": 4.0, "centre_eV": -5.78, "lower_mark_eV": -9.7, "upper_mark_eV": -1.2}, "H 1s": {"electrons_per_atom": 0.5, "centre_eV": -8.04, "lower_mark_eV": -10.4, "upper_mark_eV": -5.3}, "S 3p": {"electrons_per_atom": 4.5, "centre_eV": -1.34, "lower_mark_eV": -5.0, "upper_mark_eV": -0.1}}, "shares_within_0.3_eV_of_the_valence_band_top_percent": {"S 3p": 89, "N 2p": 4, "O 2p": 2, "H 1s": 1, "C 2p": 1, "the rest": 2}, "shares_within_0.3_eV_of_the_conduction_band_bottom_percent": {"Re 5d": 48, "O 2p": 43, "H 1s": 1, "N 2p": 1, "S 3p": 1, "C 2p": 1, "the rest": 5}, "shares_of_the_highest_filled_state_percent": {"S 3p": 91, "N 2p": 4, "O 2p": 1, "Cd 4d": 1, "the rest": 2}, "shares_of_the_lowest_empty_state_percent": {"Re 5d": 49, "O 2p": 42, "H 1s": 1, "S 3p": 1, "N 2p": 1, "the rest": 7}}, "ground_state": {"method": "r²SCAN+rVV10", "program": "our DFT code", "energy_above_hull_meV_per_atom": 103, "magnetic_order": "none"}, "notes_on_the_results": {"notes": ["What a shell has below the lowest energy that is counted, as in the 2s bands of N, O and F, is left out, so its count can be short. That limit may run through a band here, so the marks and centres of H 1s may depend on it.", "The remaining notes are on the crystal's structure and ground state.", "Its volume ends 6% smaller than in the measured structure from which it began. The calculation leaves out thermal and zero-point expansion."]}, "run_times": {"this_property": ["Our DFT code, r²SCAN+rVV10 single point with density of states (54 atoms, 45 k-points, 300-point k-mesh for the density of states): 83 s on 16 vCPUs (AMD EPYC)."]}}